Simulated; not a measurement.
{"formula": "Mn2PtGe", "space_group": "P4/mmm", "property": "magnetic ground state among collinear orders", "method": {"name": "r²SCAN", "program": "dft", "known_error": "On metals of V to Ni other than oxides and halides in our tests, it told rightly whether a magnet has a net moment or is an antiferromagnet in 82 of 96, made strong magnets' net moments 14% too large on average, and gave moments to 13 of 22 that have no magnetic order. Its competing phases and elements may have used any of our builds. Put on one zero, their energies agreed within 0.13 meV per atom in nine of ten, but about one magnetic run in fifty ended in another state."}, "notes": ["The moments are spins alone, and a site's is that within a sphere whose radius is about 0.4 of its atom's shortest bond.", "The values with spin–orbit coupling rest on a further run, with no atom moved and the spins started along c. All the others leave it out.", "Plain r²SCAN's moments in the antiferromagnetic metals that we tested were about right where the measured ones are large, but 1 to 2 μB too high where those are about 2 μB or less. Plain r²SCAN also gives moments, small or large, to many metals that have no magnetic order.", "r²SCAN's large moments on Mn made several metals' volumes over 5% too large in our tests."], "caution": "Some of these results are doubtful; see the notes after them.", "values": {"magnetic_order": "antiferromagnetic", "kind_of_order_is_decided_in_this_method": true, "net_moment_μB_per_formula_unit": 0.0, "site_moments_μB": {"Mn": [3.88, -3.88], "Ge": [0.1, -0.1, 0.0]}, "with_spin_orbit": {"sizes_of_spin_moments_μB": {"Mn": 3.87}}, "without_it_on_the_same_k_points": {"sizes_of_spin_moments_μB": {"Mn": 3.88}}, "list_of_orders": [{"order": "the ground state's order (spins opposed in half of the Mn–Mn pairs at 2.79 Å, none at 3.84 Å and half at 3.94 Å)", "energy_meV_per_magnetic_atom": -154}, {"order": "spins opposed in half of the Mn–Mn pairs at 2.79 Å, all at 3.84 Å and half at 3.94 Å", "energy_meV_per_magnetic_atom": -120}, {"order": "spins opposed in none of the Mn–Mn pairs at 2.79 Å, all at 3.84 Å and none at 3.94 Å", "energy_meV_per_magnetic_atom": -82}, {"order": "spins opposed in all of the Mn–Mn pairs at 2.79 Å, all at 3.84 Å and none at 3.94 Å", "energy_meV_per_magnetic_atom": -71}, {"order": "parallel spins", "energy_meV_per_magnetic_atom": 0}]}, "structure": {"cell": {"a": 3.952, "c": 3.777}, "sites": [["Mn", "2e", 0, 0.5, 0.5], ["Pt", "1a", 0, 0, 0], ["Ge", "1c", 0.5, 0.5, 0]], "relaxed_in": "r²SCAN", "starting_structure": "a calculated one from the Alexandria database"}, "ground_state": {"method": "r²SCAN", "program": "dft", "energy_above_hull_meV_per_atom": 10}, "notes_on_the_results": {"notes": ["By their coarse meshes of k-points, the list's energies can be several meV off.", "Spins are opposed in half of the Mn–Mn pairs at 2.79 Å and in none at 3.78 Å.", "This is the lowest state found from nine collinear starts. The list's distances and energies, per Mn, are from rougher runs with fewer k-points, on the structure relaxed from parallel spins. With the two compared states relaxed and with the full k-points, this state lies 163 meV per Mn below parallel spins. The list leaves out further states, from −38 up.", "In its magnetic order, a distortion shifts atoms by up to 0.02 Å, which is averaged out in the structure that is given."]}}